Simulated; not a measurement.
{"formula": "MnSbF4", "space_group": "I4_1/amd", "property": "altermagnetism and spin splitting", "method": {"name": "r²SCAN+U (U = 1.7 eV on Mn)", "program": "dft", "known_error": "Its classing of a given order agreed with a second analysis for all 137 antiferromagnets in our tests, so it is as sure as the calculated order and structure."}, "notes": ["In the calculated order, spins are opposed in all of the Mn–Mn pairs at 4.27 Å and in none at 5.96 Å. The real crystal's pattern can be another.", "The values leave out spin–orbit coupling.", "The remaining notes are on the crystal's structure and ground state.", "In our tests on five chlorides and bromides, the gap in r²SCAN with a U was up to 1.5 eV too narrow. We have tested no fluoride, whose gap may be several eV too narrow.", "r²SCAN+U can choose the wrong magnetic order, or give one to a crystal that really has none."], "values": {"is_altermagnet": false, "largest_spin_moment_within_a_sphere_μB": 4.08}, "structure": {"origin_choice": 2, "cell": {"a": 8.003, "c": 5.961}, "sites": [["Mn", "4a", 0, 0.75, 0.125], ["Sb", "4b", 0, 0.25, 0.375], ["F", "16h", 0, 0.0136, 0.7375]], "relaxed_in": "r²SCAN+U (U = 1.7 eV on Mn)", "starting_structure": "a calculated one from the Alexandria database"}, "ground_state": {"method": "r²SCAN+U", "program": "dft", "energy_above_hull_meV_per_atom": 373, "magnetic_order": "antiferromagnetic"}, "notes_on_the_results": {"notes": ["It isn't an altermagnet, since an inversion takes one spin's atoms to the other's, which makes the two spins' bands the same at every k-point. None of the orders that were searched is one."]}}